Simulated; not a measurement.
{"formula": "La2AlGe", "space_group": "P2_1/m", "property": "relaxed structure and formation energy", "method": {"name": "r²SCAN", "program": "dft", "known_error": "On alloys and other crystals with few anions or none in our tests, it missed measured formation enthalpies by 0.05 eV per atom and volumes by 1.5% on average. Its competing phases and elements may have used any of our builds. Put on one zero, their energies agreed within 0.13 meV per atom in nine of ten, but about one magnetic run in fifty ended in another state."}, "notes": ["A learned potential took the relaxation's first steps, and DFT finished it. No distortion of lower symmetry was looked for, except any that an order of spins or orbitals brings, so the crystal may be unstable against one.", "The hull is built from a list of measured and predicted phases of these elements, in the same method. Most of those were relaxed by a learned potential and then loosely by DFT, which in a few left the potential's cell as it was.", "The states at the Fermi level are averaged over about 0.1 eV.", "A label such as La1 counts that element's sites, in the structure's order.", "The formation energy is relative to double hcp La, fcc Al and diamond Ge.", "r²SCAN can give a metal moments that are too large, or that the real one lacks, and can choose the wrong order."], "structure": {"cell": {"a": 6.248, "b": 4.198, "c": 9.061, "beta": 108.02}, "sites": [["La", "2e", 0.2089, 0.25, 0.426], ["La", "2e", 0.7159, 0.25, 0.9314], ["Al", "2e", 0.6505, 0.25, 0.2818], ["Ge", "2e", 0.1462, 0.25, 0.7865]], "relaxed_in": "r²SCAN", "before_relaxation": {"source": "a calculated one from the Alexandria database", "space_group": "P2_1/m", "cell": {"a": 6.257, "b": 4.175, "c": 9.054, "beta": 108.46}, "sites": [["La", "2e", 0.2083, 0.25, 0.4281], ["La", "2e", 0.7174, 0.25, 0.9305], ["Al", "2e", 0.6473, 0.25, 0.2818], ["Ge", "2e", 0.1457, 0.25, 0.7875]]}}, "values": {"formation_energy_eV_per_atom": -0.747, "energy_above_hull_meV_per_atom": 34, "cohesive_energy_eV_per_atom": 4.58, "band_gap_eV": 0.0, "states_at_fermi_level_per_eV_per_atom": 0.37, "unenhanced_sommerfeld_coefficient_mJ_per_K2_per_mol_of_atoms": 0.86, "density_g_per_cm3": 5.55, "volume_Å3_per_atom": 28.25, "magnetic_order": "antiferromagnetic", "kind_of_order_is_decided_in_this_method": true, "net_moment_μB_per_formula_unit": 0.0, "dimensions_of_bonding": 3, "is_polar": false, "nearest_neighbours_Å": {"Al–Ge": 2.62, "La–Ge": 3.21}, "neighbours": {"La1": "3 Ge (2 at 3.22 and 1 at 3.41 Å), 4 Al (2 at 3.28, 1 at 3.33 and 1 at 3.40 Å) and 6 La (2 at 3.90, 2 at 4.01 and 2 at 4.05 Å)", "La2": "4 Ge (2 at 3.21, 1 at 3.34 and 1 at 3.39 Å), 3 Al (2 at 3.26 and 1 at 3.32 Å) and 6 La (2 at 3.91, 2 at 3.98 and 2 at 4.01 Å)", "Al": "2 Ge at 2.62 Å (106° apart) and 7 La at 3.26 to 3.40 Å", "Ge": "2 Al at 2.62 Å (106° apart) and 7 La at 3.21 to 3.41 Å"}, "lowest_mixture_of_other_formulas": [{"formula": "La4Ge3", "space_group": "I-43d", "share_of_atoms": 0.583, "formation_energy_eV_per_atom": -0.974, "structure_is_by_analogy": true}, {"formula": "LaAl2", "space_group": "Fd-3m", "share_of_atoms": 0.25, "formation_energy_eV_per_atom": -0.541, "structure_is_from": "the Materials Project"}, {"formula": "LaAl", "space_group": "Cmcm", "share_of_atoms": 0.167, "formation_energy_eV_per_atom": -0.466, "structure_is_from": "the Materials Project"}], "energy_above_that_mixture_meV_per_atom": 34}, "notes_on_the_results": {"notes": ["Another structure of this formula, one from the Materials Project in space group Amm2, lies 3 meV per atom below the crystal, which counts as a tie, and has nearly the same volume."]}, "run_times": {"relaxation_and_ground_state": ["The learned potential PET-MAD, first guess at the structure, which DFT may not use (8 atoms): 21 s on 4 vCPUs (Intel Xeon).", "r²SCAN single point, 12 runs (8 atoms): from 12 s (140 k-points, light settings) to 61 s (140 k-points, spin-polarised, light settings) on 4 vCPUs (Intel Xeon), summing to 7.2 min.", "r²SCAN single point, 24 runs (spin-polarised): from 10 s (16 atoms, 70 k-points, light settings) to 33 s (16 atoms, 192 k-points) on 16 vCPUs (AMD EPYC), summing to 7.9 min.", "r²SCAN relaxation, 3 runs (spin-polarised): from 24 s (8 atoms, 168 k-points, 5 steps) to 59 s (16 atoms, 192 k-points, 5 steps) on 16 vCPUs (AMD EPYC), summing to 1.8 min.", "r²SCAN single point with band energies (16 atoms, 192 k-points, bands at 163 k-points, spin-polarised): 63 s on 16 vCPUs (AMD EPYC).", "Together these used 3.4 vCPU-hours."]}}